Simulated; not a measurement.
{"material": "amorphous Si₆₂B₃₂P₆ oxide", "family": "silicate glasses and oxynitrides", "design": {"base": "Si", "second": "B", "second_percent": 32, "third": "P", "third_percent": 6, "fourth": null, "fourth_percent": 0, "nitrogen": 0}, "nominal_atomic_percent": {"B": 11.15, "O": 65.16, "P": 2.09, "Si": 21.6}, "method": "One cell of this glass, which learned potentials quenched from the melt and DFT then relaxed. One cell's values scatter about the glass's. Springs kept the hot anions from pairing. So fast a quench leaves more disorder than a real glass has, and the composition may really crystallise or unmix. VASP then calculated the cells in r²SCAN+rVV10 at one k-point, without spin. A cell counts as relaxed if no force is over 0.15 eV/Å. A learned potential proposes how the ions follow a strain or a field, and directions in which it slides are pinned. That can leave one cell's modulus a fifth too high. The moduli are Voigt's averages, an upper bound. Neighbours are counted within 1.32 times the cation's usual distance to its three nearest anions, and their means are over the cations. The mean bond length averages each kind of bond's median. The formation energy is from the elements' crystals and molecules, whose runs had their own cutoff and k-meshes, with no correction. The electrons' responses are plain r²SCAN's. The spectrum is of independent electrons on a finer mesh, with the empty bands raised by HSE06's shift. Tauc's line is fitted where α is 30,000 to 200,000 per cm, and no gap is given where it ends well below the cells' lowest transitions. The index is at 633 nm, from ε∞ in a finite field, with that spectrum's dispersion.", "check_against_measurements": {"summary": "Against measurements on dense films and bulk glasses of oxides and oxynitrides, this method's mean error, and its root-mean-square error in a change, were: density 1% low and 5% (45 cases); Young's modulus 18% low and 21% (29 cases); index 1% high and 3% (34 cases); dielectric constant κ 3% low and 37% (76 cases); Tauc gap 13% low and 23% (31 cases, and 1 with no value). Over amorphous materials of all sorts, they were 1% high and 2% for 50 bond lengths, and 1% high and 13% for 53 coordination numbers. No formation energy or thermal conductivity was compared.", "properties": {"density": {"bar": "met", "least_change_taken_as_resolved": "12%"}, "Young's modulus": {"bar": "missed, with an error in a change of 21% (23% among films), against a bar of 11% and 64% for predicting no change", "least_change_taken_as_resolved": "26%"}, "refractive index": {"bar": "missed, with an error in a change of 4.1% among films, against a bar of 3.5% and 19% for predicting no change", "least_change_taken_as_resolved": "7%"}, "dielectric constant κ": {"bar": "missed, with an error in a change of 37% (45% among films), against a bar of 15% and 90% for predicting no change", "least_change_taken_as_resolved": "57%"}, "Tauc gap": {"bar": "missed, with an error in a change of 23%, against a bar of 9% and 39% for predicting no change", "least_change_taken_as_resolved": "26%"}, "mean bond length": {"bar": "missed, with an error in a change of 2.7% among films, against a bar of 2% and 22% for predicting no change", "least_change_taken_as_resolved": "4%"}, "mean coordination number": {"bar": "missed, with an error in a change of 13% (15% among films), against a bar of 10% and 69% for predicting no change", "least_change_taken_as_resolved": "17%"}}}, "atoms_in_the_cell": {"B": 12, "O": 65, "P": 2, "Si": 21}, "density_g_per_cm3": 2.008, "youngs_modulus_gpa": 33.93, "mean_coordination": 3.657, "mean_bond_length_angstrom": 1.541, "formation_energy_ev_per_atom": -2.797, "static_dielectric_constant": 3.513, "refractive_index": 1.44, "tauc_gap_ev": 8.429, "bulk_modulus_gpa": 22.256, "shear_modulus_gpa": 13.616, "electronic_dielectric_constant": 2.052, "hse06_gap_between_levels_at_gamma_ev": 6.886, "failures": [], "structure_from_the_learned_potential": {"cubic_cell_side_angstrom": 11.442, "positions_angstrom": {"B": [[11.191, 10.044, 10.177], [4.978, 0.209, 7.366], [8.856, 10.189, 2.75], [4.35, 4.717, 8.995], [2.614, 9.423, 2.202], [4.557, 1.841, 2.944], [10.62, 0.782, 10.702], [4.495, 9.896, 9.24], [8.379, 7.243, 8.962], [1.084, 2.371, 1.203], [6.23, 7.53, 5.357], [6.564, 8.515, 9.887]], "O": [[4.709, 4.815, 7.686], [5.804, 10.742, 3.582], [5.523, 8.447, 4.669], [0.1, 1.182, 9.735], [7.405, 7.0, 4.882], [1.765, 1.731, 0.214], [1.459, 6.679, 9.273], [10.979, 3.537, 6.208], [1.473, 4.921, 4.95], [10.628, 10.924, 11.077], [7.206, 8.568, 11.089], [0.965, 1.76, 2.426], [9.802, 9.383, 6.442], [1.32, 2.337, 4.753], [4.466, 3.511, 9.618], [9.067, 3.271, 1.788], [8.999, 5.326, 6.263], [9.368, 9.422, 3.765], [4.963, 1.459, 7.928], [8.387, 3.776, 10.751], [2.262, 0.12, 3.903], [10.904, 3.981, 3.608], [5.428, 1.78, 3.991], [11.246, 7.081, 3.483], [0.894, 9.383, 10.476], [4.905, 10.516, 8.107], [7.253, 8.014, 8.829], [2.958, 7.846, 11.084], [7.528, 0.51, 5.176], [3.897, 5.786, 9.718], [9.058, 2.353, 4.263], [5.99, 8.656, 2.018], [5.283, 8.955, 9.815], [3.267, 10.147, 9.79], [4.869, 1.488, 1.678], [1.398, 8.826, 2.505], [9.797, 1.661, 11.309], [6.478, 4.684, 5.687], [7.214, 1.841, 0.548], [0.379, 9.243, 4.722], [11.367, 5.776, 7.349], [5.115, 0.07, 6.026], [0.48, 8.302, 7.487], [2.368, 6.557, 6.853], [5.066, 1.16, 10.554], [3.999, 5.507, 5.178], [8.354, 4.811, 3.77], [6.238, 10.857, 0.612], [2.74, 1.574, 9.232], [9.688, 4.124, 8.493], [3.27, 2.346, 3.175], [10.507, 9.896, 9.005], [3.659, 9.255, 3.032], [2.709, 10.033, 0.975], [5.665, 7.014, 6.504], [0.455, 3.555, 0.992], [10.642, 5.179, 10.752], [1.142, 3.595, 9.881], [8.407, 9.602, 1.623], [8.76, 0.115, 2.875], [9.535, 7.58, 8.339], [2.146, 7.425, 4.424], [10.209, 0.062, 5.045], [1.817, 5.541, 0.052], [8.332, 6.089, 9.682]], "P": [[1.987, 1.519, 3.596], [0.848, 8.057, 3.765]], "Si": [[2.442, 9.376, 10.959], [10.33, 9.874, 4.996], [6.945, 9.445, 0.973], [4.33, 1.926, 9.343], [8.61, 2.612, 0.399], [0.624, 4.517, 11.129], [1.058, 6.824, 7.741], [9.354, 3.628, 3.32], [8.909, 0.778, 4.366], [10.234, 4.682, 7.08], [5.974, 0.431, 4.725], [5.863, 0.973, 0.505], [7.83, 5.445, 5.154], [0.43, 3.712, 4.865], [1.448, 2.012, 10.068], [2.588, 6.45, 10.395], [2.497, 6.091, 5.312], [5.191, 5.471, 6.305], [5.235, 9.256, 3.314], [9.291, 4.805, 9.913], [10.427, 8.816, 7.81]]}}, "structure_relaxed_by_dft": {"cubic_cell_side_angstrom": 11.464, "positions_angstrom": {"B": [[11.196, 10.058, 10.201], [4.994, 0.216, 7.384], [8.873, 10.214, 2.749], [4.351, 4.734, 9.015], [2.623, 9.45, 2.208], [4.559, 1.83, 2.939], [10.638, 0.777, 10.741], [4.489, 9.908, 9.254], [8.386, 7.237, 8.968], [1.08, 2.356, 1.214], [6.249, 7.551, 5.363], [6.563, 8.517, 9.903]], "O": [[4.721, 4.847, 7.708], [5.83, 10.761, 3.595], [5.541, 8.449, 4.651], [0.107, 1.158, 9.773], [7.438, 7.022, 4.917], [1.759, 1.709, 0.226], [1.456, 6.691, 9.296], [11.006, 3.556, 6.202], [1.479, 4.945, 4.95], [10.611, 10.934, 11.097], [7.215, 8.596, 11.1], [0.949, 1.735, 2.436], [9.835, 9.414, 6.445], [1.33, 2.364, 4.741], [4.462, 3.52, 9.627], [9.078, 3.299, 1.79], [9.018, 5.335, 6.294], [9.392, 9.451, 3.769], [4.97, 1.47, 7.943], [8.415, 3.76, 10.761], [2.244, 0.126, 3.935], [10.934, 4.004, 3.599], [5.408, 1.771, 4.007], [11.283, 7.104, 3.481], [0.886, 9.415, 10.509], [4.898, 10.552, 8.134], [7.241, 7.984, 8.851], [2.943, 7.861, 11.112], [7.551, 0.534, 5.164], [3.889, 5.799, 9.742], [9.1, 2.364, 4.255], [5.984, 8.684, 2.009], [5.285, 8.968, 9.824], [3.263, 10.157, 9.814], [4.901, 1.484, 1.68], [1.407, 8.848, 2.518], [9.85, 1.679, 11.365], [6.492, 4.716, 5.709], [7.249, 1.827, 0.549], [0.383, 9.261, 4.722], [11.384, 5.781, 7.382], [5.156, 0.07, 6.046], [0.469, 8.308, 7.5], [2.358, 6.57, 6.866], [5.096, 1.179, 10.568], [4.006, 5.536, 5.198], [8.378, 4.822, 3.796], [6.247, 10.876, 0.602], [2.753, 1.566, 9.268], [9.722, 4.106, 8.506], [3.255, 2.32, 3.144], [10.522, 9.902, 9.021], [3.666, 9.305, 3.045], [2.714, 10.053, 0.977], [5.67, 7.042, 6.511], [0.474, 3.554, 1.007], [10.669, 5.166, 10.765], [1.152, 3.582, 9.919], [8.406, 9.618, 1.633], [8.785, 0.123, 2.871], [9.528, 7.608, 8.335], [2.149, 7.454, 4.437], [10.238, 0.07, 5.041], [1.817, 5.547, 0.055], [8.371, 6.08, 9.683]], "P": [[1.976, 1.518, 3.599], [0.857, 8.08, 3.771]], "Si": [[2.434, 9.394, 10.984], [10.358, 9.901, 4.998], [6.951, 9.464, 0.968], [4.34, 1.933, 9.362], [8.637, 2.613, 0.409], [0.628, 4.514, 11.162], [1.052, 6.834, 7.763], [9.38, 3.65, 3.321], [8.939, 0.791, 4.359], [10.258, 4.683, 7.096], [5.992, 0.434, 4.734], [5.886, 0.974, 0.5], [7.855, 5.462, 5.179], [0.436, 3.737, 4.86], [1.454, 1.995, 10.098], [2.583, 6.463, 10.42], [2.5, 6.115, 5.323], [5.198, 5.497, 6.325], [5.243, 9.283, 3.317], [9.319, 4.791, 9.925], [10.439, 8.832, 7.819]]}}, "run_times": ["melt and quench on the learned potential PET-MAD-S 1.6 (with VASP's single points, to correct its pressure), 6 runs (98 to 103 atoms): 6,481 to 7,931 s each on 4 vCPUs (AMD EPYC).", "r²SCAN+rVV10 relaxation in VASP, 6 runs (98 to 103 atoms): 287 to 2,444 s each on 16 vCPUs (AMD EPYC).", "r²SCAN response to a field in VASP, 4 runs (98 to 103 atoms): 768 to 1,969 s each on 16 vCPUs (AMD EPYC, Intel Xeon).", "r²SCAN+rVV10 force constants in VASP, 4 runs (98 to 103 atoms): 350 to 685 s each on 16 vCPUs (AMD EPYC, Intel Xeon).", "r²SCAN+rVV10 elastic constants in VASP, 5 runs (98 to 103 atoms): 951 to 1,725 s each on 16 vCPUs (AMD EPYC).", "HSE06 levels in VASP, 4 runs (98 to 103 atoms): 95 to 228 s each on 16 vCPUs (AMD EPYC).", "r²SCAN optical spectrum in VASP, 4 runs (98 to 103 atoms): 374 to 1,062 s each on 16 vCPUs (AMD EPYC, Intel Xeon).", "r²SCAN response to a field in VASP (again, by damped steps, as the Born charges had missed their sum rule), 3 runs (98 to 103 atoms): 2,146 to 3,278 s each on 16 vCPUs (AMD EPYC).", "r²SCAN+rVV10 elastic constants in VASP, with no result: 1,152 s on 16 vCPUs (AMD EPYC)."]}